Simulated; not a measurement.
{"formula": "Ag2CdGeS4", "space_group": "Pna2_1", "property": "piezoelectric response", "method": {"name": "r²SCAN, from the Berry phases and stresses of strained cells, the Born charges and the vibrations at Γ, at 0 K", "program": "dft", "known_error": "In our tests of r²SCAN on three crystals like wurtzite, d₃₃ was 2 to 20% from the measured one, and a soft crystal's coefficients, or those whose electrons' and atoms' parts largely cancel, can be much further off."}, "notes": ["The coefficients are the independent ones of one domain, in Voigt's notation, with x along a and y in the plane of a and b. e is for a held strain, and d for a free crystal. Both change sign in the inverted crystal.", "The remaining notes are on the crystal's structure and ground state.", "r²SCAN puts Cu's and Ag's filled d levels too high, so such a compound's gap is typically 0.6 to 1.1 eV too narrow, and can close."], "structure": {"cell": {"a": 13.821, "b": 8.041, "c": 6.639}, "sites": [["Ag", "4a", 0.0758, 0.2413, 0], ["Ag", "4a", 0.1604, 0.9995, 0.482], ["Cd", "4a", 0.1583, 0.4877, 0.4908], ["Ge", "4a", 0.0902, 0.7424, 0.9971], ["S", "4a", 0.0606, 0.2417, 0.615], ["S", "4a", 0.092, 0.7455, 0.6621], ["S", "4a", 0.164, 0.5132, 0.1074], ["S", "4a", 0.1648, 0.973, 0.1041]], "relaxed_in": "r²SCAN", "starting_structure": "a calculated one from the Materials Project"}, "values": {"largest_longitudinal_e_C_per_m2": 0.41, "largest_longitudinal_d_pC_per_N": 9.1, "largest_shear_d_pC_per_N": 15.7, "size_of_hydrostatic_d_pC_per_N": 1.2, "largest_longitudinal_g_mV_m_per_N": 102, "largest_thickness_coupling_k2_percent": 2.0, "largest_shear_thickness_coupling_k2_percent": 5.3, "largest_clamped_film_e31f_C_per_m2": 0.47, "largest_harvesting_figure_GPa": 2.6, "e_C_per_m2": {"e15": 0.2, "e24": 0.2, "e31": 0.27, "e32": 0.23, "e33": -0.41}, "d_pC_per_N": {"d15": 15.7, "d24": 13.8, "d31": 6.0, "d32": 4.3, "d33": -9.1}, "elastic_constants_GPa": {"C11": 81.3, "C12": 48.8, "C13": 47.5, "C22": 75.2, "C23": 42.9, "C33": 96.5, "C44": 14.4, "C55": 12.9, "C66": 14.1}}, "ground_state": {"method": "r²SCAN", "program": "dft", "energy_above_hull_meV_per_atom": 0, "magnetic_order": "none"}, "notes_on_the_results": {"notes": ["The longitudinal e is largest in size along c, at −0.41 C/m². Of that, +0.59 comes from the electrons with the atoms held, and −1.00 from the atoms' shifts.", "A plate's most nearly longitudinal thickness vibration has a coupling k² of up to 2.0%, with the plate's normal along c. Along it, the static permittivity with the cell held is 9.4, and the stiffness against stretching is 96 GPa. A shear thickness vibration's k² is up to 5.3%, with the normal along (x, y, z) = (0.52, 0.00, 0.85). Its motion is along (x, y, z) = (0.90, 0.00, −0.43), with an e of 0.29 C/m² in size and a stiffness at zero field of 18.4 GPa. The static permittivity along that normal is 9.3.", "In a film that its substrate holds in the plane, the transverse coefficient e₃₁,f, which is the charge on its faces for a stretch in the plane, is up to 0.47 C/m² in size, with the film's normal along c. With that normal, e₃₁,f is +0.47 C/m² for a stretch along (x, y, z) = (1.00, 0.00, 0.00), against +0.41 for one across that. Of the +0.47, −0.56 comes from the electrons with the atoms held, and +1.03 from the atoms' shifts. The harvesting figure e₃₁,f²/ε is up to 2.6 GPa, with the normal along c, where the film's relative permittivity is 9.6.", "In size, the largest longitudinal d is 9.1 pC/N, along c. The largest voltage coefficient g of a plate with electrodes on its faces, which is d over the free crystal's permittivity, both along its normal, is 102 mV m/N, along c. The largest shear coefficient of any cut is 15.7 pC/N in size, with the field along a, and the shear in a plane that contains the field. The hydrostatic coefficient, which is the polarisation that an equal pressure on all sides gives, is 1.2 pC/N in size. For a field along the polar axis, in whichever sense gives the larger result, the least of the three principal strain coefficients is −6.0 pC/N."]}, "run_times": {"this_property": ["r²SCAN DFPT Γ-point phonons, permittivity and Born charges with their ground state (32 atoms, 36 k-points, further k-points of its own for the field's response): 20 s on one H100 GPU.", "r²SCAN single point with Berry-phase polarisation, 7 runs (32 atoms, 60 k-points): 21 to 72 s each on 16 vCPUs, summing to 6.0 min.", "Together these used 95 vCPU-minutes and 20 s of an H100."]}}